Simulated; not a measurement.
{"formula": "WMoTe2Se2", "space_group": "P-6m2", "property": "point defect", "of": {"defect": "N on Te's site"}, "method": {"name": "HSE06 supercell at one k-point, with the atoms held where r²SCAN+rVV10 left them after a search in PBEsol, and corrected for its size", "program": "VASP 6.6.1, with our DFT code for the band gap and the permittivities, and pydefect 0.10.1 for the correction"}, "notes": ["Charges from +1 to −1 were calculated, in a supercell of 54 atoms whose images lie 10.2 Å apart. There, at one mean-value k-point, away from Γ, VASP relaxed eight defect structures with PBEsol, and then, with r²SCAN+rVV10, the best at each charge that the defect held. A relaxation stops, often at its first step in the second functional, once it is predicted to gain under 4 meV more in the first or 8 meV in the second, and that gain is counted. One that runs out of steps may have up to 50 meV left. The size correction (after Kumagai and Oba) uses a static permittivity of 7.5 to 18.2 by axis.", "Only the nearest neighbours are listed, so longer bonds may be left out.", "The remaining notes are on the crystal's structure and ground state.", "Without spin–orbit coupling, a narrow gap in r²SCAN+rVV10 of a compound of Sb, Te, Hg or Tl can be too wide as well as too narrow.", "With spin–orbit coupling a gap in r²SCAN+rVV10 is usually too narrow, so it needn't be nearer the real one than the gap without."], "values": {"host_band_gap_eV": 1.06, "stable_charges": [0, -1], "transition_levels": [{"charges": "0/-1", "above_valence_band_eV": 0.78, "below_conduction_band_eV": 0.28}]}, "structure": {"cell": {"a": 3.412, "c": 13.708}, "sites": [["W", "1a", 0, 0, 0], ["Mo", "1d", "1/3", "2/3", 0.5], ["Te", "2g", 0, 0, 0.3655], ["Se", "2h", "1/3", "2/3", 0.1187]], "relaxed_in": "r²SCAN+rVV10", "starting_structure": "a calculated one from the Alexandria database"}, "ground_state": {"method": "r²SCAN+rVV10", "program": "our DFT code", "energy_above_hull_meV_per_atom": 35, "magnetic_order": "none"}, "notes_on_the_results": {"notes": ["VASP then ran HSE06 on two of the defect's structures and on the perfect cell, with the atoms held. Those are the states that were stable in r²SCAN or might become so, and the hybrid hasn't tested any other charge. The valence-band top is the perfect cell's highest level, moved by r²SCAN's step from its k-point to the true top, and the gap of 1.1 eV is HSE06's by our DFT code. These values leave out spin–orbit coupling, which narrows the ground state's gap by 0.13 eV.", "As the Fermi level rises through the gap, the defect's charge goes from 0 to −1. (0/−1) lies 0.78 eV above the valence-band top and 0.28 eV below the conduction-band bottom. No positive state was found to be stable in the gap.", "Counting from the valence-band top, the study from r²SCAN+rVV10's energies, in the same gap, has (0/−1) at 0.53 eV.", "At a charge of −1, it has 3 Mo at 1.98 Å, where Te had 3 Mo at 2.70 Å, and lies 1.0 Å off the site. At a charge of 0, with one unpaired electron and 54% of the atoms' spin on two Mo, it has 3 Mo at 1.98 Å, where Te had 3 Mo at 2.70 Å, and lies 1.0 Å off the site."], "on_the_method": {"known_error": "Only two deep acceptors' levels were checked, which were 0.06 and 0.13 eV deeper than measured."}}, "run_times": {"this_property": ["Our DFT code, r²SCAN single point, 2 runs (6 atoms): 8 s (98 k-points) and 11 s (363 k-points) on 4 vCPUs (AMD EPYC).", "Our DFT code, r²SCAN single point with band energies, 2 runs (6 atoms, 243 k-points): 10 s (bands at 18 k-points) and 21 s (bands at 98 k-points) on 4 vCPUs (AMD EPYC).", "Our DFT code, HSE06 single point with band energies (6 atoms, 128 k-points, bands at 3 k-points): 1.7 min on 16 vCPUs (Intel Xeon).", "Our DFT code, HSE06 single point (6 atoms, 128 k-points): 29 s on 16 vCPUs (AMD EPYC).", "Our DFT code, r²SCAN single point with band energies (6 atoms, 243 k-points, bands at 4 k-points): 10 s on 4 vCPUs (Intel Xeon).", "Our DFT code, r²SCAN DFPT Γ-point phonons, permittivity and Born charges with their ground state (6 atoms, 363 k-points, further k-points of its own for the field's response): 38 s on 16 vCPUs (AMD EPYC).", "pydefect, finite-size charge corrections, 8 runs: 2 to 3 s each on 4 vCPUs (AMD EPYC), summing to 17 s.", "Its runs, timed or not, include those on the perfect crystal, and the semilocal search for the defect's structures."]}}